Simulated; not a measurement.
{"material": "amorphous Si₅₆Y₃₆Al₈ oxide", "family": "silicate glasses and oxynitrides", "design": {"base": "Si", "second": "Y", "second_percent": 36, "third": "Al", "third_percent": 8, "fourth": null, "fourth_percent": 0, "nitrogen": 0}, "nominal_atomic_percent": {"Al": 2.88, "O": 64.03, "Si": 20.14, "Y": 12.95}, "method": "One cell of this glass, which learned potentials quenched from the melt and DFT then relaxed. One cell's values scatter about the glass's. Springs kept the hot anions from pairing. So fast a quench leaves more disorder than a real glass has, and the composition may really crystallise or unmix. VASP then calculated the cells in r²SCAN+rVV10 at one k-point, without spin. A cell counts as relaxed if no force is over 0.15 eV/Å. A learned potential proposes how the ions follow a strain or a field, and directions in which it slides are pinned. That can leave one cell's modulus a fifth too high. The moduli are Voigt's averages, an upper bound. Neighbours are counted within 1.32 times the cation's usual distance to its three nearest anions, and their means are over the cations. The mean bond length averages each kind of bond's median. The formation energy is from the elements' crystals and molecules, whose runs had their own cutoff and k-meshes, with no correction. The electrons' responses are plain r²SCAN's. The spectrum is of independent electrons on a finer mesh, with the empty bands raised by HSE06's shift. Tauc's line is fitted where α is 30,000 to 200,000 per cm, and no gap is given where it ends well below the cells' lowest transitions. The index is at 633 nm, from ε∞ in a finite field, with that spectrum's dispersion.", "check_against_measurements": {"summary": "Against measurements on dense films and bulk glasses of oxides and oxynitrides, this method's mean error, and its root-mean-square error in a change, were: density 1% low and 5% (45 cases); Young's modulus 18% low and 21% (29 cases); index 1% high and 3% (34 cases); dielectric constant κ 3% low and 37% (76 cases); Tauc gap 13% low and 23% (31 cases, and 1 with no value). Over amorphous materials of all sorts, they were 1% high and 2% for 50 bond lengths, and 1% high and 13% for 53 coordination numbers. No formation energy or thermal conductivity was compared.", "properties": {"density": {"bar": "met", "least_change_taken_as_resolved": "12%"}, "Young's modulus": {"bar": "missed, with an error in a change of 21% (23% among films), against a bar of 11% and 64% for predicting no change", "least_change_taken_as_resolved": "26%"}, "refractive index": {"bar": "missed, with an error in a change of 4.1% among films, against a bar of 3.5% and 19% for predicting no change", "least_change_taken_as_resolved": "7%"}, "dielectric constant κ": {"bar": "missed, with an error in a change of 37% (45% among films), against a bar of 15% and 90% for predicting no change", "least_change_taken_as_resolved": "57%"}, "Tauc gap": {"bar": "missed, with an error in a change of 23%, against a bar of 9% and 39% for predicting no change", "least_change_taken_as_resolved": "26%"}, "mean bond length": {"bar": "missed, with an error in a change of 2.7% among films, against a bar of 2% and 22% for predicting no change", "least_change_taken_as_resolved": "4%"}, "mean coordination number": {"bar": "missed, with an error in a change of 13% (15% among films), against a bar of 10% and 69% for predicting no change", "least_change_taken_as_resolved": "17%"}}}, "atoms_in_the_cell": {"Al": 3, "O": 64, "Si": 20, "Y": 13}, "density_g_per_cm3": 3.619, "youngs_modulus_gpa": 99.207, "mean_coordination": 5.111, "mean_bond_length_angstrom": 1.994, "formation_energy_ev_per_atom": -3.318, "static_dielectric_constant": 9.241, "refractive_index": 1.709, "tauc_gap_ev": 6.58, "bulk_modulus_gpa": 72.268, "shear_modulus_gpa": 39.021, "electronic_dielectric_constant": 2.872, "hse06_gap_between_levels_at_gamma_ev": 6.063, "failures": [], "structure_from_the_learned_potential": {"cubic_cell_side_angstrom": 10.898, "positions_angstrom": {"Al": [[7.115, 6.495, 8.47], [10.806, 7.405, 10.855], [2.359, 10.51, 3.34]], "O": [[6.621, 3.381, 0.566], [3.655, 7.67, 1.107], [8.052, 1.715, 9.71], [3.844, 10.054, 4.167], [3.111, 0.917, 2.465], [4.885, 0.909, 10.69], [4.636, 3.19, 2.861], [1.07, 6.97, 1.132], [8.789, 3.372, 5.953], [1.905, 9.289, 2.112], [10.563, 1.198, 6.206], [9.418, 10.062, 4.928], [2.799, 5.938, 9.157], [6.737, 0.834, 1.325], [2.536, 6.888, 3.316], [10.531, 0.914, 9.72], [1.366, 3.412, 6.774], [6.34, 5.355, 2.752], [8.127, 0.996, 7.064], [3.675, 9.479, 9.813], [5.424, 9.58, 0.778], [0.658, 1.934, 1.581], [4.972, 1.663, 5.249], [5.655, 6.663, 7.461], [1.328, 7.57, 7.849], [9.944, 1.523, 3.771], [6.008, 2.752, 7.278], [8.983, 2.275, 1.427], [7.636, 5.269, 9.715], [8.017, 5.928, 6.994], [7.052, 2.676, 3.081], [6.687, 10.608, 4.578], [4.628, 9.363, 6.673], [3.314, 4.624, 0.665], [7.87, 7.909, 9.319], [1.059, 10.751, 4.431], [10.08, 10.761, 1.745], [2.032, 3.553, 9.376], [5.112, 7.357, 9.965], [6.342, 10.747, 9.16], [7.79, 9.859, 0.002], [7.592, 9.332, 6.689], [9.346, 7.942, 0.772], [8.956, 5.263, 1.154], [0.37, 7.503, 4.622], [9.978, 2.705, 8.089], [1.986, 3.571, 4.095], [5.996, 4.154, 4.994], [0.48, 8.859, 10.004], [10.136, 9.106, 7.714], [2.777, 8.083, 5.639], [4.775, 4.287, 9.581], [7.956, 8.089, 4.471], [9.865, 3.633, 10.308], [3.777, 3.861, 6.181], [6.941, 7.331, 0.983], [2.078, 5.671, 5.72], [2.353, 0.884, 10.219], [1.59, 10.29, 8.013], [8.57, 5.594, 4.583], [10.274, 6.063, 9.807], [5.123, 7.79, 4.526], [10.377, 5.568, 6.53], [3.98, 0.976, 8.226]], "Si": [[9.116, 5.055, 10.488], [3.731, 0.29, 9.671], [3.193, 4.548, 9.933], [1.869, 7.006, 4.799], [5.153, 3.089, 5.977], [4.165, 8.852, 5.204], [7.912, 8.224, 0.043], [8.989, 4.967, 6.011], [2.242, 7.684, 1.936], [10.511, 0.385, 4.776], [6.311, 10.741, 10.885], [9.279, 2.06, 6.76], [4.503, 8.503, 0.017], [0.735, 8.994, 8.346], [5.981, 3.897, 3.355], [7.401, 2.334, 1.504], [9.56, 2.216, 9.626], [7.819, 9.614, 5.088], [2.256, 4.025, 5.58], [10.139, 1.404, 2.159]], "Y": [[8.477, 10.26, 8.635], [2.507, 3.019, 2.119], [3.762, 7.659, 8.055], [0.93, 5.239, 8.141], [5.642, 5.453, 0.507], [1.489, 1.605, 8.189], [5.197, 0.835, 3.226], [0.846, 10.702, 0.457], [8.378, 6.634, 2.598], [5.974, 2.507, 9.409], [6.408, 6.428, 5.384], [5.857, 0.283, 6.833], [9.77, 7.742, 6.046]]}}, "structure_relaxed_by_dft": {"cubic_cell_side_angstrom": 10.9, "positions_angstrom": {"Al": [[7.122, 6.49, 8.464], [10.81, 7.408, 10.841], [2.364, 10.513, 3.338]], "O": [[6.63, 3.396, 0.572], [3.666, 7.672, 1.118], [8.045, 1.709, 9.723], [3.841, 10.056, 4.174], [3.125, 0.911, 2.46], [4.895, 0.918, 10.697], [4.65, 3.185, 2.854], [1.082, 6.973, 1.106], [8.786, 3.369, 5.96], [1.907, 9.289, 2.115], [10.556, 1.191, 6.2], [9.41, 10.065, 4.927], [2.802, 5.948, 9.168], [6.753, 0.844, 1.324], [2.517, 6.883, 3.316], [10.532, 0.906, 9.733], [1.35, 3.41, 6.777], [6.348, 5.362, 2.758], [8.115, 0.989, 7.07], [3.678, 9.497, 9.837], [5.434, 9.59, 0.796], [0.668, 1.917, 1.592], [4.967, 1.66, 5.257], [5.656, 6.653, 7.46], [1.331, 7.573, 7.85], [9.934, 1.519, 3.764], [6.007, 2.77, 7.286], [8.997, 2.278, 1.414], [7.643, 5.262, 9.7], [8.022, 5.934, 6.988], [7.074, 2.687, 3.086], [6.677, 10.604, 4.573], [4.624, 9.359, 6.677], [3.329, 4.642, 0.675], [7.873, 7.904, 9.318], [1.057, 10.754, 4.419], [10.076, 10.752, 1.739], [2.042, 3.56, 9.38], [5.119, 7.372, 9.97], [6.338, 10.739, 9.16], [7.793, 9.86, 0.001], [7.593, 9.32, 6.685], [9.357, 7.941, 0.764], [8.954, 5.262, 1.146], [0.349, 7.507, 4.631], [9.974, 2.681, 8.094], [1.988, 3.541, 4.096], [5.983, 4.156, 4.996], [0.476, 8.864, 9.995], [10.142, 9.118, 7.706], [2.767, 8.082, 5.636], [4.785, 4.303, 9.592], [7.954, 8.084, 4.467], [9.866, 3.637, 10.291], [3.763, 3.857, 6.188], [6.946, 7.336, 0.989], [2.068, 5.665, 5.711], [2.356, 0.903, 10.235], [1.601, 10.301, 8.019], [8.568, 5.587, 4.579], [10.275, 6.07, 9.8], [5.114, 7.783, 4.525], [10.383, 5.566, 6.532], [3.99, 0.986, 8.236]], "Si": [[9.117, 5.057, 10.479], [3.732, 0.303, 9.684], [3.2, 4.558, 9.943], [1.851, 7.007, 4.802], [5.146, 3.091, 5.984], [4.157, 8.849, 5.207], [7.916, 8.226, 0.042], [8.995, 4.964, 6.006], [2.244, 7.685, 1.932], [10.507, 0.381, 4.769], [6.317, 10.753, 10.889], [9.27, 2.051, 6.761], [4.511, 8.515, 0.03], [0.743, 9.001, 8.341], [5.99, 3.899, 3.356], [7.413, 2.345, 1.504], [9.558, 2.206, 9.637], [7.813, 9.611, 5.08], [2.244, 4.018, 5.58], [10.141, 1.397, 2.154]], "Y": [[8.478, 10.255, 8.632], [2.52, 3.018, 2.11], [3.772, 7.652, 8.061], [0.933, 5.243, 8.147], [5.639, 5.468, 0.525], [1.488, 1.613, 8.194], [5.202, 0.828, 3.227], [0.851, 10.693, 0.453], [8.398, 6.638, 2.6], [5.983, 2.532, 9.41], [6.412, 6.432, 5.378], [5.842, 0.276, 6.849], [9.75, 7.747, 6.057]]}}, "run_times": ["melt and quench on the learned potential PET-MAD-S 1.6 (with VASP's single points, to correct its pressure), 6 runs (100 to 103 atoms): 6,414 to 7,194 s each on 4 vCPUs (AMD EPYC).", "r²SCAN+rVV10 relaxation in VASP, 6 runs (100 to 103 atoms): 290 to 857 s each on 16 vCPUs (AMD EPYC).", "r²SCAN response to a field in VASP, 4 runs (100 atoms): 995 to 1,734 s each on 16 vCPUs (AMD EPYC, Intel Xeon).", "r²SCAN+rVV10 force constants in VASP, 4 runs (100 atoms): 445 to 740 s each on 16 vCPUs (AMD EPYC).", "r²SCAN+rVV10 elastic constants in VASP, with no result: 1,531 s on 16 vCPUs (AMD EPYC).", "HSE06 levels in VASP, 4 runs (100 atoms): 155 to 245 s each on 16 vCPUs (AMD EPYC).", "r²SCAN optical spectrum in VASP, 4 runs (100 atoms): 671 to 1,006 s each on 16 vCPUs (AMD EPYC).", "r²SCAN+rVV10 elastic constants in VASP, 5 runs (100 to 103 atoms): 727 to 1,277 s each on 16 vCPUs (AMD EPYC)."]}